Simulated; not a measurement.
{"formula": "BaSrSnSe4", "space_group": "Ama2", "property": "spin–orbit splittings at the band edges", "method": {"name": "r²SCAN with spin–orbit coupling", "program": "dft", "known_error": "In our tests on 11 semiconductors with no atom heavier than tellurium, r²SCAN's split-off energies were typically 5% under the measured ones (in Carrier and Wei, arXiv:cond-mat/0403409), while its gaps are usually too narrow, and its spin splittings have had only one test against measurement (Sakano et al., arXiv:1205.3005)."}, "notes": ["The bands, and so the gap, were made self-consistent with spin–orbit coupling, with no atom moved.", "The remaining notes are on the crystal's structure and ground state.", "The gap in r²SCAN+rVV10 is typically 20 to 30% too narrow, by our tests.", "With spin–orbit coupling a gap in r²SCAN+rVV10 is usually too narrow, so it needn't be nearer the real one than the gap without."], "caution": "Some of these results are doubtful; see the notes after them.", "values": {"r²SCAN_gap_without_the_coupling_eV": 2.43, "r²SCAN_gap_with_the_coupling_eV": 2.31, "valence_top_at": "Γ", "conduction_bottom_at": "Γ", "valence_spin_splitting_meV": 0, "valence_spin_splitting_coefficient_α_eV_Å": "under 0.05", "conduction_spin_splitting_meV": 0, "conduction_spin_splitting_coefficient_α_eV_Å": "under 0.05"}, "structure": {"cell": {"a": 10.942, "b": 10.936, "c": 7.542}, "sites": [["Ba", "4a", 0, 0, 0], ["Sr", "4b", 0.25, 0.1944, 0.4575], ["Sn", "4b", 0.25, 0.2788, 0.9792], ["Se", "4b", 0.25, 0.0758, 0.8113], ["Se", "4b", 0.25, 0.4396, 0.7395], ["Se", "8c", 0.0605, 0.2785, 0.1739]], "relaxed_in": "r²SCAN+rVV10", "starting_structure": "a calculated one, made by putting other elements into a structure from the Materials Project or the Crystallography Open Database and relaxing it with the learned potential PET-OMat"}, "ground_state": {"method": "r²SCAN+rVV10", "program": "dft", "energy_above_hull_meV_per_atom": 20, "magnetic_order": "none"}, "notes_on_the_results": {"notes": ["Without the coupling, the valence edge at Γ has three levels within 176 meV. With it, the second pair of levels there lies 104 meV lower than the first, and the third 445 meV lower. The closest fit to one threefold level has a split-off energy of 365 meV. That doesn't count as a value, since without the coupling another level lies only 163 meV beyond them, and may be among those pairs.", "Without the coupling, the conduction edge isn't a threefold level that lies clear of the other bands, so it gets no split-off energy.", "Spins at the valence edge: the band's two branches lie within 1 meV of each other. Near Γ they have no splitting that is linear in k, or one with a coefficient under 0.05 eV Å. The fit gives about 0.043, which is too small to be resolved here.", "Spins at the conduction edge: the band's two branches lie within 1 meV of each other. Near Γ they have no splitting that is linear in k, or one with a coefficient under 0.05 eV Å. The fit gives about 0.031, which is too small to be resolved here."]}, "run_times": {"this_property": ["r²SCAN single point, 2 runs (14 atoms): 29 s (32 k-points) and 53 s (96 k-points) on 4 vCPUs (AMD EPYC).", "r²SCAN single point with band energies (14 atoms, 32 k-points, bands at 54 k-points): 20 s on 16 vCPUs (AMD EPYC).", "r²SCAN single point with band energies (14 atoms, 32 k-points, bands at 8 k-points): 31 s on 4 vCPUs (AMD EPYC).", "r²SCAN+SOC single point with band energies (14 atoms, 32 k-points, with a search for the band edges over many further k-points): 2.3 min on 16 vCPUs (AMD EPYC).", "Together these used 50 vCPU-minutes."]}}